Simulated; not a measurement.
{"formula": "Y3CoRu2", "space_group": "P4/mmm", "property": "Bader charges", "method": {"name": "r²SCAN, with Bader's analysis of the density", "program": "our DFT code", "known_error": "In our tests on over 100 crystals, our DFT code's and VASP's mean charges of an element differed by 0.01 e in the median, and by about 0.3 e at most, in perchlorates, where our DFT code's match a calculation with all the electrons."}, "notes": ["A Bader charge is not an oxidation state: in a salt it's usually smaller, and in an alloy it also counts how the atoms share the space.", "Our own script averages the atoms' charges, and gives any maximum of the density on a bond between two like atoms of a non-metal or metalloid to those atoms.", "Electrons between the atoms, as in an electride, count as an atom's unless the density has a maximum there.", "The remaining notes are on the crystal's structure and ground state.", "r²SCAN puts the magnetic metals Cr, Fe and Co too low in energy beside many of their compounds, so one that has been made can seem unstable, most of all where that element is among its competing phases.", "r²SCAN can give a metal moments that are too large, or that the real one lacks, and can choose the wrong order."], "structure": {"cell": {"a": 3.396, "c": 10.154}, "sites": [["Y", "1a", 0, 0, 0], ["Y", "2g", 0, 0, 0.3332], ["Co", "1d", 0.5, 0.5, 0.5], ["Ru", "2h", 0.5, 0.5, 0.1693]], "relaxed_in": "r²SCAN", "starting_structure": "a calculated one from the Alexandria database"}, "values": {"mean_charges_e": {"Y": 1.48, "Co": -1.25, "Ru": -1.59}, "mean_basin_volumes_Å3": {"Y": 14.8, "Co": 22.1, "Ru": 25.2}}, "ground_state": {"method": "r²SCAN", "program": "our DFT code", "energy_above_hull_meV_per_atom": 47, "magnetic_order": "antiferromagnetic"}, "run_times": {"this_property": ["Our DFT code, r²SCAN single point with Bader charges (12 atoms, 400 k-points, spin-polarised): 31 s on 16 vCPUs (AMD EPYC)."]}}